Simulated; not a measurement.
{"formula": "SrCaHfTiO6", "space_group": "F-43m", "property": "phonon spectrum", "method": {"name": "harmonic phonons by finite displacements in r²SCAN", "program": "Our DFT code for the forces and phonopy 4.13 for the interpolation, with our own scripts for the force constants and sums", "known_error": "In our tests of r²SCAN, 11 of 136 crystals with a measured structure had an imaginary mode, and in 7 crystals whose lowest mode was at 20i to 73i cm⁻¹, VASP's lay within 9 cm⁻¹ of it."}, "notes": ["The force constants are from frozen waves at 6 distinct wavevectors, on a superlattice that is at least 15 Å across.", "The LO–TO splitting is from Born charges and ε∞ found by perturbation theory in our DFT code with r²SCAN.", "The zone's boundary is listed only where a wave doubles the cell.", "The dispersion's lines are in the reciprocal axes of the conventional cell, and run from Γ up to the wave that doubles the primitive cell. A point with * is interpolated, which is least sure for the lowest branches, and can make a real mode imaginary. At ζ = 0 the longitudinal modes have their shift for that direction.", "A negative frequency is an imaginary one.", "The values leave out spin–orbit coupling.", "The remaining notes are on the crystal's structure and ground state.", "In a wide-gap oxide of Ti, V, Nb, Ta, Mo or W, the gap in r²SCAN is typically 0 to 15% below the measured edge of absorption, by our tests."], "caution": "Some of these results are doubtful; see the notes after them.", "values": {"has_imaginary_modes": true, "most_imaginary_frequency_cm-1": -191, "most_imaginary_at": "Γ", "highest_frequency_cm-1": 884, "optical_frequencies_at_gamma_cm-1": [-191, -191, -191, -110, -110, -110, 115, 115, 115, 175, 175, 175, 188, 188, 188, 359, 359, 359, 414, 414, 414, 584, 584, 584, 600, 600, 884], "frequencies_at_zone_boundary_cm-1": {"X": [-179, -89, -89, 76, 79, 79, 101, 101, 122, 165, 165, 176, 214, 214, 218, 231, 260, 260, 302, 302, 419, 419, 430, 475, 551, 567, 567, 614, 807, 853], "L": [-114, -99, -99, -56, -56, 67, 92, 92, 100, 120, 120, 125, 198, 208, 208, 279, 294, 294, 351, 351, 366, 366, 415, 467, 583, 583, 611, 611, 835, 856]}, "dispersion_cm-1": {"(ζ, 0, 0)": {"ζ = 0": [-191, -191, -191, -110, -110, 0, 0, 0, 72, 115, 115, 132, 175, 175, 175, 188, 188, 315, 359, 359, 412, 414, 414, 440, 584, 584, 600, 600, 798, 884], "ζ = 1/2": [-185, -112, -112, -73, -73, 67, 67, 80, 114, 114, 134, 165, 181, 181, 199, 231, 231, 255, 341, 341, 415, 415, 421, 455, 576, 576, 587, 607, 806, 870], "ζ = 1": [-179, -89, -89, 76, 79, 79, 101, 101, 122, 165, 165, 176, 214, 214, 218, 231, 260, 260, 302, 302, 419, 419, 430, 475, 551, 567, 567, 614, 807, 853]}, "(ζ, ζ, 0)": {"ζ = 0": [-191, -191, -191, -110, -110, 0, 0, 0, 72, 115, 115, 132, 175, 175, 175, 188, 188, 315, 359, 359, 412, 414, 414, 440, 584, 584, 600, 600, 798, 884], "ζ = 1/2": [-129, -99, -92, -66, 6, 83, 91, 92, 115, 116, 120, 166, 168, 219, 232, 240, 250, 299, 339, 355, 375, 375, 443, 460, 568, 581, 602, 613, 826, 857], "ζ = 1": [-179, -89, -89, 76, 79, 79, 101, 101, 122, 165, 165, 176, 214, 214, 218, 231, 260, 260, 302, 302, 419, 419, 430, 475, 551, 567, 567, 614, 807, 853]}, "(ζ, ζ, ζ)": {"ζ = 0": [-191, -191, -191, -110, -110, 0, 0, 0, 72, 115, 115, 132, 175, 175, 175, 188, 188, 315, 359, 359, 412, 414, 414, 440, 584, 584, 600, 600, 798, 884], "ζ = 1/4*": [-162, -147, -147, -95, -95, 65, 70, 70, 115, 118, 118, 135, 158, 195, 195, 240, 240, 304, 343, 343, 402, 402, 412, 456, 581, 581, 606, 606, 804, 876], "ζ = 1/2": [-114, -99, -99, -56, -56, 67, 92, 92, 100, 120, 120, 125, 198, 208, 208, 279, 294, 294, 351, 351, 366, 366, 415, 467, 583, 583, 611, 611, 835, 856]}}, "density_of_states": {"bin_width_cm-1": 50, "percent_of_modes": [1, 10, 12, 9, 7, 7, 6, 6, 5, 3, 0, 9, 5, 0, 0, 0, 4, 2], "percent_imaginary": 13.6}, "mean_frequency_cm-1": null, "zero_point_energy_meV_per_atom": null, "vibrational_entropy_J_per_K_mol_atoms": null, "isochoric_heat_capacity_J_per_K_mol_atoms": null}, "structure": {"cell": {"a": 7.976}, "sites": [["Sr", "4a", 0, 0, 0], ["Ca", "4b", 0.5, 0.5, 0.5], ["Hf", "4c", 0.25, 0.25, 0.25], ["Ti", "4d", 0.75, 0.75, 0.75], ["O", "24g", 0.5066, 0.25, 0.25]], "relaxed_in": "r²SCAN", "starting_structure": "a calculated one from the Alexandria database"}, "ground_state": {"method": "r²SCAN", "program": "our DFT code", "energy_above_hull_meV_per_atom": 79, "magnetic_order": "none"}, "notes_on_the_results": {"notes": ["There are imaginary modes at 6 of the 6 wavevectors that were calculated. The lowest calculated mode is 191i cm⁻¹ at Γ. It has 100% of its kinetic energy on O. O moves furthest. So the crystal would distort at 0 K, unless zero-point motion prevents it. Heat can make such a structure stable, which harmonic phonons can't show.", "The optical frequencies at Γ are without the shift of the longitudinal modes, which takes none above the highest.", "The sums over the modes don't count as values, since they need every mode to be real. With every imaginary mode, which is 13.6% of all, taken as a real one of the same size, the sums over the zone give a mean frequency of 301 cm⁻¹, a zero-point energy of 56.1 meV per atom, and at 298 K an entropy of 25.7 and a heat capacity of 20.2 J/(K·mol of atoms). The lowest gap in the spectrum runs from 475 to 551 cm⁻¹."]}, "run_times": {"this_property": ["Our DFT code, r²SCAN single point, 7 runs (10 atoms, 128 k-points): 8 to 20 s each on 4 vCPUs (AMD EPYC), summing to 2.0 min.", "Our DFT code, r²SCAN single point, 31 runs: from 10 s (20 atoms, 64 k-points) to 33 s (40 atoms, 32 k-points) on 16 vCPUs, summing to 9.4 min.", "Our DFT code, r²SCAN DFPT permittivity and Born charges with their ground state (10 atoms, 4×4×4 k-mesh, further k-points of its own for the field's response): 15 s on 4 vCPUs (AMD EPYC).", "phonopy, phonon spectrum and thermal properties from given force constants (10 atoms): 3 s on 4 vCPUs (Intel Xeon).", "phonopy, phonon density of states from given force constants (10 atoms): 2 s on 4 vCPUs (Intel Xeon).", "phonopy, phonon dispersion from given force constants (10 atoms): 1 s on 4 vCPUs (Intel Xeon).", "Together these used 2.7 vCPU-hours."]}}